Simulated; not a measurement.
{"formula": "Ca3Y3ScS8", "space_group": "R-3m", "property": "orbital make-up of the electronic states", "method": {"name": "r²SCAN, with Löwdin's projections of the states", "program": "our DFT code", "known_error": "In our tests on 61 crystals, our DFT code and VASP agreed within 0.05 eV on a centre and 1 point on a share nine times in ten, but another choice of orbitals often changes a share by 10 to 60% of itself, and typically moves a centre by 0.1 eV, or by 0.3 for an early metal's d and 0.7 for a metal's p."}, "notes": ["Our DFT code projects the states on free atoms' orbitals, made orthogonal by Löwdin's method, and our own script averages over energy, so counts and shares are approximate.", "A shell's centre is the mean energy of the middle 80% of its filled states, over all its element's atoms, and its marks are the means around their 10% and 90% points. Its count includes its share of the bonds, so a formally empty shell has one too.", "Energies are from the Fermi level, and states are counted down to −17 eV. A shell may have gaps between its marks, so its centre is a mean and needn't be a level. Weight in a distant band can pull a mark far out, and the centre too.", "Densities of states are of both spins, and are converged to about 5%, except beside narrow peaks and in dips. Those at the Fermi level are averaged over about 0.1 eV, so beside a steep edge they take in its tail.", "The rest of the states lies in shells that aren't named, such as most elements' outer s, or in no orbital, as between the atoms. Most metals' empty p shells aren't projected on, so their neighbours' counts and shares take in part of that weight.", "The empty d shell of Ca is projected on for the shares, and not for the counts.", "The d shells of Ca, Y and Sc are wide enough to take in part of the neighbours' states, so their weight in the filled states and at the Fermi level can be too high."], "structure": {"cell": {"a": 7.805, "c": 19.551}, "sites": [["Ca", "9d", 0.5, 0, 0.5], ["Y", "9e", 0.5, 0, 0], ["Sc", "3a", 0, 0, 0], ["S", "6c", 0, 0, 0.2516], ["S", "18h", 0.1601, 0.8399, 0.0774]], "relaxed_in": "r²SCAN", "starting_structure": "a calculated one from the Alexandria database"}, "values": {"filled_shells": {"Y 4d": {"electrons_per_atom": 2.0, "centre_eV": null, "lower_mark_eV": null, "upper_mark_eV": -0.3}, "Sc 3d": {"electrons_per_atom": 1.7, "centre_eV": null, "lower_mark_eV": null, "upper_mark_eV": -1.0}, "S 3p": {"electrons_per_atom": 5.0, "centre_eV": -4.64, "lower_mark_eV": -5.8, "upper_mark_eV": -3.6}}, "states_at_the_fermi_level_per_eV_per_atom": 0.26, "mean_states_per_eV_per_atom_in_ranges_from_the_fermi_level": {"−1.5 to 0 eV": 0.089, "−0.3 to 0 eV": 0.23, "0 to 0.3 eV": 0.33, "0 to 1.5 eV": 0.47}, "shares_at_the_fermi_level_percent": {"Y 4d": 52, "Ca 3d": 19, "Sc 3d": 14, "S 3p": 9, "the rest": 7}, "states_at_the_fermi_level_per_eV_per_atom_of_its_element": {"Ca 3d": 0.24, "Y 4d": 0.68, "Sc 3d": 0.53, "S 3p": 0.042}}, "ground_state": {"method": "r²SCAN", "program": "our DFT code", "energy_above_hull_meV_per_atom": 16, "magnetic_order": "none"}, "notes_on_the_results": {"notes": ["Part of Y 4d lies far down, among the s bands, which pull its lower mark down to −12.9 eV, and can pull its centre too, which comes out at −4.99 eV, so neither is given as a value.", "Part of Sc 3d lies far down, among the s bands, which pull its lower mark down to −10.3 eV, and can pull its centre too, which comes out at −4.34 eV, so neither is given as a value.", "Within 1.5 eV of the Fermi level the density of states, per eV and atom and averaged over about 0.1 eV, is highest (0.69) at +0.95 eV. It stays above half of that from +0.18 to +1.48 eV. Unaveraged, it is under 0.002, as in a gap or a very light band, from about −2.88 to −0.88 eV.", "The remaining notes are on the crystal's structure and ground state.", "The ground state's Fermi level lies about 0.9 eV above a gap of about 2.0 eV, with 2 electrons between them for every 15 atoms."]}, "run_times": {"this_property": ["Our DFT code, r²SCAN single point with density of states, 2 runs (15 atoms, 6×6×6 k-mesh, 11×11×11 k-mesh for the density of states): 29 to 32 s each on 16 vCPUs (AMD EPYC).", "Of these, the runs added for the analysis of the shells (methods run: r²SCAN) used 7.7 vCPU-minutes.", "Of these, the runs added for the analysis of the Fermi level (methods run: r²SCAN) used 8.5 vCPU-minutes.", "A calculation may also rest on runs that weren't added for it."]}}